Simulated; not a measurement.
{"formula": "Ta4W3Ir", "space_group": "Pmmm", "property": "relaxed structure and formation energy", "method": {"name": "r²SCAN", "program": "dft", "known_error": "On alloys and other crystals with few anions or none in our tests, it missed measured formation enthalpies by 0.05 eV per atom and volumes by 1.5% on average. Its competing phases and elements may have used any of our builds. Put on one zero, their energies agreed within 0.13 meV per atom in nine of ten, but about one magnetic run in fifty ended in another state."}, "notes": ["A learned potential took the relaxation's first steps, and DFT finished it. No distortion of lower symmetry was looked for, except any that an order of spins or orbitals brings, so the crystal may be unstable against one.", "The values with spin–orbit coupling rest on a further run, with no atom moved. All the others leave it out.", "The hull is built from a list of measured and predicted phases of these elements, in the same method. Most of those were relaxed by a learned potential and then loosely by DFT, which in a few left the potential's cell as it was.", "In our tests the cohesive energies of 22 transition metals missed by 0.4 eV per atom on average, and a compound carries its elements' errors in proportion.", "The states at the Fermi level are averaged over about 0.1 eV.", "A label such as Ta1 counts that element's sites, in the structure's order.", "The formation energy is relative to bcc Ta, bcc W and fcc Ir.", "Our list of phases has no other structure of this formula, so none was compared."], "structure": {"cell": {"a": 3.239, "b": 4.54, "c": 9.04}, "sites": [["Ta", "1a", 0, 0, 0], ["Ta", "1c", 0, 0, 0.5], ["Ta", "2r", 0, 0.5, 0.25], ["W", "1f", 0.5, 0.5, 0], ["W", "2s", 0.5, 0, 0.2543], ["Ir", "1h", 0.5, 0.5, 0.5]], "relaxed_in": "r²SCAN", "before_relaxation": {"source": "a calculated one from the Alexandria database", "space_group": "Pmmm", "cell": {"a": 3.244, "b": 4.57, "c": 9.1}, "sites": [["Ta", "1a", 0, 0, 0], ["Ta", "1c", 0, 0, 0.5], ["Ta", "2r", 0, 0.5, 0.2499], ["W", "1f", 0.5, 0.5, 0], ["W", "2s", 0.5, 0, 0.2541], ["Ir", "1h", 0.5, 0.5, 0.5]]}}, "values": {"formation_energy_eV_per_atom": -0.271, "energy_above_hull_meV_per_atom": 49, "cohesive_energy_eV_per_atom": 8.13, "band_gap_eV": 0.0, "states_at_fermi_level_per_eV_per_atom": 0.5, "unenhanced_sommerfeld_coefficient_mJ_per_K2_per_mol_of_atoms": 1.18, "density_g_per_cm3": 18.33, "volume_Å3_per_atom": 16.61, "magnetic_order": "none", "formation_energy_with_spin_orbit_eV_per_atom": -0.275, "band_gap_with_spin_orbit_eV": 0.0, "states_at_fermi_level_with_spin_orbit_per_eV_per_atom": 0.49, "dimensions_of_bonding": 3, "is_polar": false, "nearest_neighbours_Å": {"Ta–W": 2.75, "Ta–Ir": 2.78}, "neighbours": {"Ta1": "8 W (4 at 2.79 and 4 at 2.81 Å) and 6 Ta (4 at 3.20 and 2 at 3.24 Å)", "Ta2": "4 W at 2.75 Å, 4 Ir at 2.79 Å and 6 Ta (4 at 3.20 and 2 at 3.24 Å)", "Ta3": "2 Ir at 2.78 Å, 6 W (2 at 2.78 and 4 at 2.79 Å) and 6 Ta (4 at 3.20 and 2 at 3.24 Å)", "W1": "8 Ta (4 at 2.78 and 4 at 2.79 Å) and 6 W (4 at 3.23 and 2 at 3.24 Å)", "W2": "8 Ta (2 at 2.75, 4 at 2.79 and 2 at 2.81 Å), 2 Ir at 3.18 Å and 4 W (2 at 3.23 and 2 at 3.24 Å)", "Ir": "8 Ta (4 at 2.78 and 4 at 2.79 Å), 4 W at 3.18 Å and 2 Ir at 3.24 Å"}, "lowest_mixture_of_other_formulas": [{"formula": "Ta3Ir", "space_group": "Pm-3n", "share_of_atoms": 0.5, "formation_energy_eV_per_atom": -0.542, "structure_is_by_analogy": true}, {"formula": "TaW5", "space_group": "Cmmm", "share_of_atoms": 0.25, "formation_energy_eV_per_atom": -0.076, "structure_is_from": "Alexandria"}, {"formula": "TaW2", "space_group": "I4/mmm", "share_of_atoms": 0.25, "formation_energy_eV_per_atom": -0.119, "structure_is_from": "OQMD"}], "energy_above_that_mixture_meV_per_atom": 49}, "notes_on_the_results": {"notes": ["No lower state came from starting with parallel or opposed spins."]}, "run_times": {"relaxation_and_ground_state": ["The learned potential PET-MAD, first guess at the structure, which DFT may not use (8 atoms): 11 s on 4 vCPUs (AMD EPYC).", "r²SCAN single point, 9 runs (8 atoms): from 8 s (240 k-points, light settings) to 21 s (640 k-points) on 4 vCPUs (AMD EPYC), summing to 1.9 min.", "r²SCAN single point, 5 runs (16 atoms, spin-polarised, light settings): from 10 s (144 k-points) to 19 s (112 k-points) on 16 vCPUs (AMD EPYC), summing to 60 s.", "r²SCAN relaxation, 2 runs (8 atoms): 8 s (288 k-points, 5 steps) and 9 s (640 k-points, 4 steps) on 16 vCPUs (AMD EPYC).", "r²SCAN single point with band energies (8 atoms, 324 k-points, bands at 269 k-points): 7 s on 16 vCPUs (AMD EPYC).", "r²SCAN single point with density of states (8 atoms, 180 k-points, 1,440-point k-mesh for the density of states): 9 s on 16 vCPUs (AMD EPYC).", "r²SCAN+SOC single point with density of states (8 atoms, 180 k-points, 1,440-point k-mesh for the density of states): 34 s on 16 vCPUs (AMD EPYC).", "Together these used 42 vCPU-minutes."]}}